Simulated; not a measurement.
{"formula": "CaVO3", "space_group": "Pnma", "property": "a calculation that gave no result", "of": {"calculation": "magnetocrystalline anisotropy", "settings": {"functional": "r2SCAN", "self-consistent": false}}, "method": {"name": "magnetocrystalline anisotropy, for the crystal as relaxed in r²SCAN+U (U = 1 eV on V)", "program": "dft"}, "notes": ["The remaining notes are on the crystal's structure and ground state.", "r²SCAN+U can choose the wrong magnetic order, or give one to a crystal that really has none.", "A U can give moments to a compound with one d electron that really has none, as it does the metal SrVO₃, and VO₂, whose ions really pair."], "structure": {"cell": {"a": 5.304, "b": 7.666, "c": 5.296}, "sites": [["Ca", "4c", 0.036, 0.25, 0.4959], ["V", "4a", 0, 0, 0], ["O", "4c", 0.4849, 0.25, 0.5682], ["O", "8d", 0.2188, 0.5347, 0.7016]], "relaxed_in": "r²SCAN+U (U = 1 eV on V)", "starting_structure": "a calculated one from the Materials Project"}, "ground_state": {"method": "r²SCAN+U", "program": "dft", "energy_above_hull_meV_per_atom": 0, "magnetic_order": "antiferromagnetic"}, "notes_on_the_results": {"notes": ["The anisotropy is not settled, since the spins' response to spin–orbit coupling comes out unstable. An unstable response may be the method's fault, or the calculated collinear order may be no minimum."]}, "run_times": {"this_calculation": ["r²SCAN single point with force-theorem magnetic anisotropy, stopped by an error, 3 runs (20 atoms, 64 k-points, spin-polarised): 29 to 70 s each on 16 vCPUs (AMD EPYC), summing to 2.4 min."]}}